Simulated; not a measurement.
{"formula": "VS2", "space_group": "P-3m1", "property": "band gap", "method": {"name": "HSE06, without phonons or spin–orbit coupling", "program": "dft", "known_error": "In our tests on 44 magnetic insulators of 3d metals, HSE06 missed the measured gap, mostly an edge of absorption, by 0.7 eV on average, and was usually too wide."}, "notes": ["The least direct gap is taken within one spin.", "HSE06 can open a false gap in a magnetic chalcogenide, pnictide or intermetallic compound of V, Cr, Fe, Co or Ni that is really a metal, or make a real gap far too wide: in one of our tests three times the measured one.", "The remaining notes are on the crystal's structure and ground state.", "A real form can lie above another if it is made at high pressure or temperature. DFT can also misrank two forms, as r²SCAN puts rutile above anatase, and hcp Co above bcc.", "r²SCAN+rVV10 can give a metal moments that are too large, or that the real one lacks, and can choose the wrong order."], "caution": "The crystal's structure or ground state is in some doubt; see the notes after the results.", "values": {"band_gap_eV": 0.4, "gap_type": "between opposite spins", "valence_top_at": "Γ", "conduction_bottom_at": "A", "least_direct_gap_eV": 0.83, "least_direct_gap_at": "A"}, "structure": {"cell": {"a": 3.257, "c": 5.745}, "sites": [["V", "1a", 0, 0, 0], ["S", "2d", "1/3", "2/3", 0.2473]], "relaxed_in": "r²SCAN+rVV10", "starting_structure": "a calculated one from the Alexandria database"}, "ground_state": {"method": "r²SCAN+rVV10", "program": "dft", "energy_above_hull_meV_per_atom": 27, "band_gap_eV": 0.0, "magnetic_order": "ferromagnetic", "kind_of_order_is_decided_in_this_method": false}, "notes_on_the_results": {"notes": ["The valence top is in the minority spin, and the conduction bottom in the other.", "The remaining notes are on the crystal's structure and ground state.", "The crystal's relaxation moved far from the starting structure.", "The crystal's relaxation began in space group C2/m with 3 atoms in the primitive cell, and ended within 0.03 Å of the higher symmetry of space group P-3m1.", "Another structure of this formula, one from the Materials Project in space group P6_3/mmc, lies 13 meV per atom below the crystal.", "The magnetic order is undecided, since the lowest states are too close to rank with confidence.", "The ground state's bands, in r²SCAN+rVV10, touch or overlap only slightly, and that functional can close a real gap."]}, "run_times": {"this_property": ["HSE06 single point with band energies, 3 runs (3 atoms, 256 k-points, spin-polarised): from 20 s to 35 s (both of those: bands at 3 k-points) on 16 vCPUs (AMD EPYC), summing to 78 s.", "PBEsol+U single point, 5 runs (3 atoms, 50 k-points, spin-polarised): 5 to 7 s each on 4 vCPUs (AMD EPYC), summing to 29 s.", "PBEsol+U search for the lowest filling of the orbitals (3 atoms, 50 k-points, spin-polarised, light settings): 15 s on 4 vCPUs (AMD EPYC).", "Together these used 24 vCPU-minutes."]}}